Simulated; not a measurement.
{"subject": "Diffusion of Mg along the Σ3 (112)[1-10] symmetric tilt boundary of W (bcc)", "series": ["Solutes and the host's own atoms diffusing along the Σ3 (112)[1-10] symmetric tilt boundary of W (bcc), in which the moving element changes", "Diffusion of Mg along grain boundaries of W (bcc), in which the boundary changes", "Diffusion of Mg along the Σ3 (112)[1-10] symmetric tilt boundary of metals, in which the host changes"], "method": "Plane-wave PAW r²SCAN, at a cutoff of 330 eV, with no spin–orbit coupling, zero-point energy, tunnelling or entropy. The periodic cell has 120 sites and one defect, 9.0 Å from its images. Its size is fixed, as are the atoms at its second boundary, 13.0 Å away. The perfect crystal's cell has 128 sites, and meshes that are about as dense. A learned potential proposed the defect's forms and the hops between them, some of several atoms at once, within about 4.5 Å of the boundary. An optimiser of ours then relaxed on r²SCAN's forces the forms that might be lowest, and the forms and saddles of the lowest routes, aiming at 0.03 eV/Å, on 6 k-points and with a Gaussian smearing of 0.25 eV. Those runs had no spin. Hops in which atoms pass from site to site in a ring round the cell were left out. Each relaxed hop was traced from end to end, in steps that move no atom by more than about 1 Å, so a short one may have no points but its ends and its top. No frequencies were calculated. Each energy is a single point on 30 k-points, with a search for lower electronic states, extrapolated from a smearing of 0.15 eV. There the program solves a few k-points and interpolates to the rest, and the search's trials take a coarser mesh. The other methods are such single points on r²SCAN's deciding structures, on 30 k-points, scaled to their own volume of W: PBEsol (330 eV, lengths × 0.9952) and RPBE (330 eV, lengths × 1.0091). Lengths, charges and moments are r²SCAN's. A route is a chain of hops that carries Mg on without end, at least partly along the named direction, and its migration barrier is its highest point over that defect's lowest form. A guest and its vacancy or extra atom travel together, within about half the cell's width, so routes on which they part are left out. Each activation energy counts from the lowest state in its own cell, so where the boundary binds the mover it can have a higher one than the crystal and still carry more. An activation energy adds the cost of forming that defect from the lowest state of Mg in the same cell, with the host's atoms taken from or given to the perfect crystal.", "known_errors": "In random cases without a gap, a second search, twice as hard and on another potential, changed the easiest direction's value by 0.03 eV on average (2% of the mean value), and by over 0.1 eV in 4 of 32, and the other direction's by 0.02 eV on average (1% of the mean value), and by over 0.1 eV in 3 of 32. In tests, mostly of metals' grain boundaries, a new search in a cell of about twice the area changed the easiest direction's value by 0.15 eV on average (8% of the mean value), and by over 0.1 eV in 7 of 12, and the other direction's by 0.13 eV on average (6% of the mean value), and by over 0.1 eV in 3 of 11. One ordered boundary or interface at 0 K isn't a real one, which is more disordered and has many routes.", "lab_check": "This sort missed its lab check, of activation energies in metals. Differences between guests in one metal were off by 0.41 eV, or 148% of their measured size. Differences between metals' self-diffusion were off by 0.50 eV, or 54% of their measured size. Most guests' measurements are of the triple product, which includes segregation, and were compared with the route's top over the guest in the perfect crystal. The median of three of our higher-energy boundaries stood for a polycrystal. Each was taken in its easiest direction, though a real polycrystal needs the harder ones too.", "clean_boundary": {"method": "r²SCAN", "crystal": "bcc", "sigma": 3, "disorientation_deg": 60.0, "energy_J_m2": 0.831, "excess_volume_A": 0.09, "work_of_separation_J_m2": 6.65, "roomiest_hole_radius_A": 1.97, "roomiest_hole_radius_in_the_bulk_A": 1.77, "repeat_in_coincidence_cells": 1, "found_by": "A search of 3,727 trials on interatomic potentials, ranked by the learned PET-MAD, varied the grains' slide, the boundary's number of atoms and its repeat, at the crystal's composition. r²SCAN relaxed the lowest candidates, and this is the lowest of those that ended soundly, or the simplest that ties with it."}, "in_the_perfect_crystal": [{"defect": "Mg on a site", "searched": {"PET-MAD": {"starts": 5, "forms": 1}, "r²SCAN": {"forms": 1}}, "forms": [{"form": "A", "Mg": {"neighbours_A": {"W": [2.78, 2.78, 2.78, 2.78, 2.78, 2.78, 2.78, 2.78, 3.14, 3.14, 3.14, 3.14, 3.14, 3.14]}, "next_atom_beyond_those_A": 4.49, "Voronoi_volume_A3": 16.3, "from_the_nearest_W_site_A": 0.0, "Bader_charge_e": 1.59}, "over_the_lowest_form_eV": {"r²SCAN": 0.0}}], "lowest_form_over_the_lowest_state_of_Mg_here_eV": {"r²SCAN": 0.0, "PBEsol": 0.0, "RPBE": 0.0}}, {"defect": "Mg in place of W, with one W vacancy", "searched": {"PET-MAD": {"starts": 25, "forms": 6, "paths": 14}, "r²SCAN": {"forms": 2, "paths": 2}}, "forms": [{"form": "A", "Mg": {"neighbours_A": {"W": [2.75, 2.75, 2.75, 2.83, 2.83, 2.83, 2.95, 3.03, 3.03, 3.03, 3.26, 3.26, 3.26]}, "next_atom_beyond_those_A": 4.28, "Voronoi_volume_A3": 18.3, "from_the_nearest_W_site_A": 0.2, "Bader_charge_e": 1.58}, "emptiest_W_site_before_it_was_emptied": {"neighbours_A": {"W": [2.74, 2.74, 2.74, 2.74, 2.74, 2.74, 2.74, 2.74, 3.17, 3.17, 3.17, 3.17, 3.17, 3.17]}, "next_atom_beyond_those_A": 4.48, "Voronoi_volume_A3": 15.9}, "nearest_atom_to_that_site_now_A": 2.54, "Mg_to_that_A": 2.54, "over_the_lowest_form_eV": {"r²SCAN": 0.0}}, {"form": "B", "Mg": {"neighbours_A": {"W": [2.78, 2.78, 2.79, 2.79, 2.79, 2.79, 2.79, 2.79, 3.13, 3.13, 3.13, 3.14, 3.15, 3.15]}, "next_atom_beyond_those_A": 4.47, "Voronoi_volume_A3": 16.3, "from_the_nearest_W_site_A": 0.01, "Bader_charge_e": 1.59}, "emptiest_W_site_before_it_was_emptied": {"neighbours_A": {"W": [2.74, 2.74, 2.74, 2.74, 2.74, 2.74, 2.74, 2.74, 3.17, 3.17, 3.17, 3.17, 3.17, 3.17]}, "next_atom_beyond_those_A": 4.48, "Voronoi_volume_A3": 15.9}, "nearest_atom_to_that_site_now_A": 2.69, "Mg_to_that_A": 4.47, "over_the_lowest_form_eV": {"r²SCAN": 0.24}}], "lowest_form_over_the_lowest_state_of_Mg_here_eV": {"r²SCAN": 3.39, "PBEsol": 3.26, "RPBE": 3.03}, "main_hops": [{"hop": 1, "between_forms": ["A", "A"], "atoms_that_move_A": [["Mg", 2.34]], "Mg_at_the_top": {"neighbours_A": {"W": [2.7, 2.7, 2.7, 2.7, 2.7, 2.7]}, "next_atom_beyond_those_A": 3.4, "Voronoi_volume_A3": 19.9, "Bader_charge_e": 1.56}, "top_over_its_two_ends_eV": {"r²SCAN": [0.68, 0.68]}, "top_over_the_lowest_form_eV": {"r²SCAN": 0.68}}, {"hop": 2, "between_forms": ["A", "B"], "atoms_that_move_A": [["W", 2.66]], "W_at_the_top": {"neighbours_A": {"W": [2.67, 2.67, 2.67, 2.69, 2.69, 2.7]}, "next_atom_beyond_those_A": 3.22, "Voronoi_volume_A3": 19.4, "Bader_charge_e": 0.03}, "top_over_its_two_ends_eV": {"r²SCAN": [1.93, 1.68]}, "top_over_the_lowest_form_eV": {"r²SCAN": 1.93}}], "lowest_route_in_any_direction": {"hops_in_a_repeat": 7, "repeat_A": 2.74, "highest_hop": 2, "migration_barrier_eV": {"r²SCAN": 1.93, "PBEsol": 1.78, "RPBE": 1.7}}}, {"defect": "Mg as an interstitial, or on a site beside an interstitial W atom", "not_calculated": "The learned potential put this defect's forms, and any routes that it found, over 1 eV above another's."}], "at_the_boundary": [{"defect": "Mg on a site", "searched": {"PET-MAD": {"starts": 20, "forms": 4}, "r²SCAN": {"forms": 3}}, "forms": [{"form": "A", "Mg": {"height_A": 1.36, "neighbours_A": {"W": [2.72, 2.75, 2.76, 2.77, 2.78, 2.82, 2.85, 2.85, 3.09, 3.13, 3.13, 3.15, 3.15]}, "next_atom_beyond_those_A": 3.81, "Voronoi_volume_A3": 16.6, "from_the_nearest_W_site_A": 0.06, "Bader_charge_e": 1.58}, "over_the_lowest_form_eV": {"r²SCAN": 0.0}}], "lowest_form_over_the_lowest_state_of_Mg_here_eV": {"r²SCAN": 0.0, "PBEsol": 0.0, "RPBE": 0.0}}, {"defect": "Mg in place of W, with one W vacancy", "searched": {"PET-MAD": {"starts": 111, "forms": 91, "paths": 243}, "r²SCAN": {"forms": 11, "paths": 11}}, "forms": [{"form": "A", "Mg": {"height_A": 1.32, "neighbours_A": {"W": [2.69, 2.7, 2.71, 2.89, 2.93, 2.93, 2.94, 2.97, 2.97, 3.12, 3.4, 3.4, 3.49]}, "next_atom_beyond_those_A": 4.11, "Voronoi_volume_A3": 18.8, "from_the_nearest_W_site_A": 0.4, "Bader_charge_e": 1.57}, "emptiest_W_site_before_it_was_emptied": {"height_A": 1.37, "neighbours_A": {"W": [2.72, 2.73, 2.73, 2.74, 2.74, 2.74, 2.79, 2.79, 3.15, 3.16, 3.16, 3.19, 3.19]}, "next_atom_beyond_those_A": 3.88, "Voronoi_volume_A3": 16.2}, "nearest_atom_to_that_site_now_A": 2.35, "Mg_to_that_A": 2.35, "over_the_lowest_form_eV": {"r²SCAN": 0.0}}, {"form": "B", "Mg": {"height_A": 1.35, "neighbours_A": {"W": [2.71, 2.72, 2.78, 2.78, 2.83, 2.83, 3.0, 3.0, 3.01, 3.27, 3.32, 3.32]}, "next_atom_beyond_those_A": 3.57, "Voronoi_volume_A3": 18.8, "from_the_nearest_W_site_A": 0.25, "Bader_charge_e": 1.57}, "emptiest_W_site_before_it_was_emptied": {"height_A": 1.37, "neighbours_A": {"W": [2.72, 2.73, 2.73, 2.74, 2.74, 2.74, 2.79, 2.79, 3.15, 3.16, 3.16, 3.19, 3.19]}, "next_atom_beyond_those_A": 3.88, "Voronoi_volume_A3": 16.2}, "nearest_atom_to_that_site_now_A": 2.49, "Mg_to_that_A": 2.49, "over_the_lowest_form_eV": {"r²SCAN": 0.12}}, {"form": "C", "Mg": {"height_A": 2.52, "neighbours_A": {"W": [2.75, 2.75, 2.77, 2.82, 2.83, 2.83, 2.98, 3.0, 3.03, 3.06, 3.25, 3.27, 3.27]}, "next_atom_beyond_those_A": 4.23, "Voronoi_volume_A3": 18.4, "from_the_nearest_W_site_A": 0.23, "Bader_charge_e": 1.58}, "emptiest_W_site_before_it_was_emptied": {"height_A": 1.37, "neighbours_A": {"W": [2.72, 2.73, 2.73, 2.74, 2.74, 2.74, 2.79, 2.79, 3.15, 3.16, 3.16, 3.19, 3.19]}, "next_atom_beyond_those_A": 3.88, "Voronoi_volume_A3": 16.2}, "nearest_atom_to_that_site_now_A": 2.5, "Mg_to_that_A": 2.5, "over_the_lowest_form_eV": {"r²SCAN": 0.32}}, {"form": "D", "Mg": {"height_A": 1.47, "neighbours_A": {"W": [2.74, 2.74, 2.8, 2.82, 2.83, 2.87, 2.95, 2.98, 3.02, 3.08, 3.27, 3.34]}, "next_atom_beyond_those_A": 3.78, "Voronoi_volume_A3": 18.8, "from_the_nearest_W_site_A": 0.3, "Bader_charge_e": 1.57}, "emptiest_W_site_before_it_was_emptied": {"height_A": 2.63, "neighbours_A": {"W": [2.73, 2.73, 2.74, 2.74, 2.74, 2.75, 2.75, 2.78, 3.16, 3.16, 3.16, 3.16, 3.17, 3.21]}, "next_atom_beyond_those_A": 4.47, "Voronoi_volume_A3": 15.9}, "nearest_atom_to_that_site_now_A": 2.44, "Mg_to_that_A": 2.44, "over_the_lowest_form_eV": {"r²SCAN": 0.46}}, {"form": "E", "Mg": {"height_A": 1.34, "neighbours_A": {"W": [2.71, 2.76, 2.76, 2.77, 2.77, 2.82, 2.85, 2.85, 3.09, 3.12, 3.12, 3.15, 3.15]}, "next_atom_beyond_those_A": 3.74, "Voronoi_volume_A3": 16.5, "from_the_nearest_W_site_A": 0.09, "Bader_charge_e": 1.58}, "emptiest_W_site_before_it_was_emptied": {"height_A": 1.37, "neighbours_A": {"W": [2.72, 2.73, 2.73, 2.74, 2.74, 2.74, 2.79, 2.79, 3.15, 3.16, 3.16, 3.19, 3.19]}, "next_atom_beyond_those_A": 3.88, "Voronoi_volume_A3": 16.2}, "nearest_atom_to_that_site_now_A": 2.59, "Mg_to_that_A": 3.92, "over_the_lowest_form_eV": {"r²SCAN": 0.54}}, {"form": "F", "Mg": {"height_A": 2.62, "neighbours_A": {"W": [2.77, 2.77, 2.78, 2.79, 2.79, 2.8, 2.8, 2.81, 3.1, 3.13, 3.13, 3.14, 3.15, 3.15]}, "next_atom_beyond_those_A": 4.46, "Voronoi_volume_A3": 16.3, "from_the_nearest_W_site_A": 0.03, "Bader_charge_e": 1.59}, "emptiest_W_site_before_it_was_emptied": {"height_A": 1.37, "neighbours_A": {"W": [2.72, 2.73, 2.73, 2.74, 2.74, 2.74, 2.79, 2.79, 3.15, 3.16, 3.16, 3.19, 3.19]}, "next_atom_beyond_those_A": 3.88, "Voronoi_volume_A3": 16.2}, "nearest_atom_to_that_site_now_A": 2.61, "Mg_to_that_A": 4.44, "over_the_lowest_form_eV": {"r²SCAN": 0.68}}, {"form": "G", "Mg": {"height_A": 2.63, "neighbours_A": {"W": [2.73, 2.73, 2.74, 2.83, 2.83, 2.84, 2.95, 3.03, 3.03, 3.1, 3.24, 3.25, 3.25]}, "next_atom_beyond_those_A": 4.24, "Voronoi_volume_A3": 18.3, "from_the_nearest_W_site_A": 0.19, "Bader_charge_e": 1.57}, "emptiest_W_site_before_it_was_emptied": {"height_A": 2.63, "neighbours_A": {"W": [2.73, 2.73, 2.74, 2.74, 2.74, 2.75, 2.75, 2.78, 3.16, 3.16, 3.16, 3.16, 3.17, 3.21]}, "next_atom_beyond_those_A": 4.47, "Voronoi_volume_A3": 15.9}, "nearest_atom_to_that_site_now_A": 2.56, "Mg_to_that_A": 2.56, "over_the_lowest_form_eV": {"r²SCAN": 0.88}}], "lowest_form_over_the_lowest_state_of_Mg_here_eV": {"r²SCAN": 2.74, "PBEsol": 2.7, "RPBE": 2.48}, "main_hops": [{"hop": 1, "between_forms": ["A", "B"], "atoms_that_move_A": [["Mg", 2.09]], "Mg_at_the_top": {"height_A": 1.27, "neighbours_A": {"W": [2.69, 2.69, 2.71, 2.76, 2.76, 2.83, 2.98, 3.26, 3.26]}, "next_atom_beyond_those_A": 3.57, "Voronoi_volume_A3": 19.8, "Bader_charge_e": 1.56}, "top_over_its_two_ends_eV": {"r²SCAN": [0.32, 0.2]}, "top_over_the_lowest_form_eV": {"r²SCAN": 0.32}}, {"hop": 2, "between_forms": ["C", "D"], "atoms_that_move_A": [["Mg", 2.21]], "Mg_at_the_top": {"height_A": 1.96, "neighbours_A": {"W": [2.69, 2.71, 2.71, 2.72, 2.72, 2.73]}, "next_atom_beyond_those_A": 3.34, "Voronoi_volume_A3": 19.9, "Bader_charge_e": 1.56}, "top_over_its_two_ends_eV": {"r²SCAN": [0.61, 0.47]}, "top_over_the_lowest_form_eV": {"r²SCAN": 0.92}}, {"hop": 3, "between_forms": ["one that isn't listed", "one that isn't listed"], "atoms_that_move_A": [["W", 2.67]], "W_at_the_top": {"height_A": 1.33, "neighbours_A": {"W": [2.65, 2.67, 2.67, 2.75, 2.76, 2.9, 3.15, 3.16], "Mg": [3.02]}, "next_atom_beyond_those_A": 3.65, "Voronoi_volume_A3": 19.5, "Bader_charge_e": -0.05}, "top_over_the_lowest_form_eV": {"r²SCAN": 1.89}}, {"hop": 4, "between_forms": ["E", "B"], "atoms_that_move_A": [["W", 2.45]], "W_at_the_top": {"height_A": 0.18, "neighbours_A": {"W": [2.63, 2.63, 2.75, 2.75, 2.78], "Mg": [2.9]}, "next_atom_beyond_those_A": 3.22, "Voronoi_volume_A3": 20.0, "Bader_charge_e": -0.01}, "top_over_its_two_ends_eV": {"r²SCAN": [1.38, 1.8]}, "top_over_the_lowest_form_eV": {"r²SCAN": 1.92}}, {"hop": 5, "between_forms": ["F", "G"], "atoms_that_move_A": [["W", 2.57]], "W_at_the_top": {"height_A": 2.03, "neighbours_A": {"W": [2.66, 2.69, 2.7, 2.7, 2.7, 2.72]}, "next_atom_beyond_those_A": 3.22, "Voronoi_volume_A3": 19.3, "Bader_charge_e": 0.0}, "top_over_its_two_ends_eV": {"r²SCAN": [1.39, 1.19]}, "top_over_the_lowest_form_eV": {"r²SCAN": 2.07}}], "lowest_route_along_[1-10]": {"hops_in_a_repeat": 12, "repeat_A": {"[1-10]": 4.48, "[11-1]": 0.0}, "highest_hop": 5, "migration_barrier_eV": {"r²SCAN": 2.07, "PBEsol": 1.92, "RPBE": 1.84}}, "lowest_route_along_[11-1]": {"hops_in_a_repeat": 5, "repeat_A": {"[1-10]": 0.0, "[11-1]": 2.74}, "highest_hop": 4, "migration_barrier_eV": {"r²SCAN": 1.92, "PBEsol": 1.74, "RPBE": 1.7}}}, {"defect": "Mg as an interstitial, or on a site beside an interstitial W atom", "not_calculated": "The learned potential put this defect's forms, and any routes that it found, over 1 eV above another's."}], "result": {"in the perfect crystal": {"carried_in_r²SCAN_by": "Mg in place of W, with one W vacancy", "activation_energy_eV": {"r²SCAN": 5.32, "PBEsol": 5.04, "RPBE": 4.74}}, "along [1-10]": {"carried_in_r²SCAN_by": "Mg in place of W, with one W vacancy", "activation_energy_eV": {"r²SCAN": 4.81, "PBEsol": 4.62, "RPBE": 4.32}}, "along [11-1]": {"carried_in_r²SCAN_by": "Mg in place of W, with one W vacancy", "activation_energy_eV": {"r²SCAN": 4.66, "PBEsol": 4.45, "RPBE": 4.18}}, "segregation_energy_eV_negative_if_bound": {"r²SCAN": -0.12, "PBEsol": -0.04, "RPBE": -0.06}, "easiest_top_over_the_lowest_state_in_the_perfect_crystal_eV": {"r²SCAN": 4.53, "PBEsol": 4.4, "RPBE": 4.12}, "easiest_direction_less_the_perfect_crystal_eV": {"r²SCAN": -0.66, "PBEsol": -0.59, "RPBE": -0.56}, "agreement": "The methods agree on the sign. In r²SCAN, PBEsol and RPBE the activation energy is lower along the boundary. They span 0.10 eV, or 15% of the largest.", "with_the_segregation_energy_counted": {"about": "That difference plus the segregation energy is the change in the activation energy of the flux of Mg, while it's dilute and in equilibrium with the perfect crystal. A strongly bound one soon fills its sites, and then gains less.", "easiest_direction_less_the_perfect_crystal_eV": {"r²SCAN": -0.79, "PBEsol": -0.63, "RPBE": -0.62}, "agreement": "The methods agree on the sign. In r²SCAN, PBEsol and RPBE that flux has a lower activation energy along the boundary. They span 0.17 eV, or 22% of the largest."}, "log10_rates": {"about": "The common logarithm of (kT/h) exp(−E/kT), per second, with that activation energy as E. The prefactor is assumed, and entropies and correlation are left out, so it may be off by a few powers of ten.", "at_100_C": {"easiest direction": {"r²SCAN": -50.0, "PBEsol": -47.2, "RPBE": -43.6, "spread": 6.4}, "perfect crystal": {"r²SCAN": -59.0, "PBEsol": -55.2, "RPBE": -51.1, "spread": 7.9}}, "at_400_C": {"easiest direction": {"r²SCAN": -21.7, "PBEsol": -20.2, "RPBE": -18.1, "spread": 3.6}, "perfect crystal": {"r²SCAN": -26.7, "PBEsol": -24.6, "RPBE": -22.3, "spread": 4.4}}}}, "structures": {"of": "Mg in place of W, with one W vacancy, at the boundary, relaxed in r²SCAN", "cell_A": [[8.9633, 0.0, 0.0], [4.4816, 8.2333, 0.0], [0.0, 0.0, 26.0521]], "boundary_at_z_A": 13.03, "symbols": "W W W W W W W W W W W W W W W W W W W W W W W W W W W W W W W W W W W W W W W W W W W W W W W W W W W W W W W W W W W W W W W W W W W W W W W W W W W W W W W W W W W W W W W W W W W W W W W W W W W W W W W W W W W W W W W W W W W W W W Mg", "lowest_form_A": [[0.0, 0.48, 0.0], [2.24, 2.29, 1.37], [2.24, 2.29, 24.68], [4.48, 0.48, 0.0], [6.72, 2.29, 1.37], [6.72, 2.29, 24.68], [4.48, 3.22, 0.0], [6.72, 5.03, 1.37], [6.72, 5.03, 24.68], [4.48, 5.97, 0.0], [6.72, 7.78, 1.37], [6.72, 7.78, 24.68], [8.96, 3.22, 0.0], [11.2, 5.03, 1.37], [11.2, 5.03, 24.68], [8.96, 5.97, 0.0], [11.2, 7.78, 1.37], [11.2, 7.78, 24.68], [0.0, 1.38, 2.64], [2.24, 0.45, 3.94], [0.0, 2.29, 5.23], [2.24, 1.38, 6.54], [-0.01, 0.46, 7.81], [2.24, 2.28, 9.13], [-0.05, 1.38, 10.37], [-0.02, 2.27, 13.01], [2.24, 0.46, 14.36], [0.01, 1.38, 15.64], [2.24, 2.29, 16.91], [0.0, 0.46, 18.23], [2.24, 1.37, 19.52], [0.0, 2.29, 20.82], [2.24, 0.45, 22.11], [0.0, 1.38, 23.42], [4.48, 1.38, 2.64], [6.72, 0.45, 3.94], [4.48, 2.29, 5.23], [6.72, 1.37, 6.52], [4.49, 0.46, 7.81], [6.72, 2.29, 9.1], [4.54, 1.38, 10.37], [6.73, 0.42, 11.66], [4.5, 2.27, 13.01], [6.73, 0.46, 14.4], [4.48, 1.38, 15.64], [6.72, 2.3, 16.94], [4.48, 0.47, 18.23], [6.72, 1.38, 19.53], [4.48, 2.29, 20.82], [6.72, 0.45, 22.12], [4.48, 1.38, 23.42], [4.48, 4.13, 2.64], [6.72, 3.2, 3.94], [4.49, 5.03, 5.22], [6.72, 4.12, 6.53], [4.48, 3.22, 7.82], [6.72, 5.03, 9.12], [4.45, 4.08, 10.43], [6.72, 3.23, 11.66], [4.49, 5.02, 13.01], [6.73, 3.2, 14.38], [4.47, 4.11, 15.64], [6.73, 5.04, 16.94], [4.48, 3.21, 18.23], [6.72, 4.12, 19.53], [4.48, 5.03, 20.83], [6.72, 3.2, 22.12], [4.48, 4.13, 23.42], [4.48, 6.87, 2.64], [6.72, 5.94, 3.94], [4.49, 7.78, 5.23], [6.72, 6.86, 6.53], [4.48, 5.95, 7.82], [6.72, 7.8, 9.12], [4.51, 6.86, 10.41], [6.72, 5.96, 11.66], [4.48, 7.76, 13.04], [6.73, 5.94, 14.39], [4.48, 6.86, 15.64], [6.72, 7.78, 16.93], [4.49, 5.95, 18.23], [6.72, 6.86, 19.53], [4.48, 7.78, 20.82], [6.72, 5.94, 22.11], [4.48, 6.87, 23.42], [8.96, 4.13, 2.64], [11.2, 3.2, 3.94], [8.96, 5.03, 5.22], [11.2, 4.12, 6.53], [8.97, 3.22, 7.82], [11.21, 5.02, 9.14], [9.0, 4.08, 10.43], [8.96, 5.02, 13.01], [11.21, 3.22, 14.27], [8.98, 4.11, 15.64], [11.21, 5.04, 16.92], [8.97, 3.21, 18.23], [11.21, 4.12, 19.52], [8.96, 5.03, 20.83], [11.2, 3.2, 22.11], [8.96, 4.13, 23.42], [8.96, 6.87, 2.64], [11.2, 5.94, 3.94], [8.96, 7.78, 5.23], [11.2, 6.85, 6.52], [8.97, 5.95, 7.82], [11.21, 7.76, 9.1], [8.94, 6.86, 10.41], [11.21, 5.9, 11.65], [8.97, 7.76, 13.04], [11.21, 5.96, 14.37], [8.97, 6.85, 15.64], [11.21, 7.79, 16.94], [8.97, 5.95, 18.23], [11.21, 6.86, 19.53], [8.96, 7.78, 20.82], [11.2, 5.94, 22.12], [8.96, 6.87, 23.42], [2.24, 0.85, 11.7]], "top_of_the_easiest_route_A": [[0.0, 0.48, 0.0], [2.24, 2.29, 1.37], [2.24, 2.29, 24.68], [4.48, 0.48, 0.0], [6.72, 2.29, 1.37], [6.72, 2.29, 24.68], [4.48, 3.22, 0.0], [6.72, 5.03, 1.37], [6.72, 5.03, 24.68], [4.48, 5.97, 0.0], [6.72, 7.78, 1.37], [6.72, 7.78, 24.68], [8.96, 3.22, 0.0], [11.2, 5.03, 1.37], [11.2, 5.03, 24.68], [8.96, 5.97, 0.0], [11.2, 7.78, 1.37], [11.2, 7.78, 24.68], [0.0, 1.38, 2.64], [2.24, 0.45, 3.94], [-0.0, 2.29, 5.23], [2.24, 1.38, 6.52], [-0.0, 0.47, 7.82], [2.24, 2.28, 9.14], [-0.03, 1.37, 10.39], [0.0, 2.24, 13.01], [2.24, 0.48, 14.4], [-0.0, 1.35, 15.66], [2.24, 2.3, 16.94], [0.0, 0.46, 18.23], [2.24, 1.36, 19.52], [-0.0, 2.28, 20.82], [2.24, 0.45, 22.11], [0.0, 1.38, 23.41], [4.48, 1.38, 2.64], [6.72, 0.45, 3.94], [4.48, 2.29, 5.23], [6.72, 1.38, 6.53], [4.49, 0.47, 7.82], [6.72, 2.3, 9.11], [4.51, 1.37, 10.39], [6.72, 0.49, 11.65], [4.48, 2.24, 13.0], [6.72, 0.45, 14.4], [4.49, 1.35, 15.66], [6.72, 2.28, 16.94], [4.48, 0.46, 18.23], [6.72, 1.37, 19.52], [4.48, 2.28, 20.82], [6.72, 0.45, 22.12], [4.48, 1.38, 23.41], [4.48, 4.13, 2.64], [6.72, 3.2, 3.94], [4.49, 5.04, 5.23], [6.72, 4.13, 6.53], [4.47, 3.22, 7.82], [6.72, 5.04, 9.14], [4.51, 4.13, 10.41], [6.72, 3.3, 11.68], [4.42, 4.93, 13.04], [6.72, 3.2, 14.38], [4.51, 4.11, 15.63], [6.72, 5.04, 16.91], [4.48, 3.2, 18.23], [6.72, 4.12, 19.52], [4.48, 5.03, 20.82], [6.72, 3.19, 22.11], [4.48, 4.12, 23.42], [4.48, 6.87, 2.64], [6.72, 5.94, 3.94], [4.48, 7.78, 5.23], [6.72, 6.87, 6.53], [4.48, 5.95, 7.83], [6.72, 7.76, 9.07], [4.55, 6.85, 10.46], [6.72, 6.2, 13.2], [4.43, 7.72, 13.05], [4.51, 6.82, 15.63], [6.72, 7.75, 16.91], [4.49, 5.95, 18.22], [6.72, 6.86, 19.53], [4.48, 7.77, 20.82], [6.72, 5.94, 22.11], [4.48, 6.87, 23.41], [8.96, 4.13, 2.64], [11.2, 3.2, 3.94], [8.96, 5.04, 5.23], [11.2, 4.12, 6.53], [8.97, 3.22, 7.82], [11.2, 5.06, 9.12], [8.94, 4.13, 10.41], [11.2, 3.25, 11.65], [9.02, 4.93, 13.03], [11.2, 3.18, 14.39], [8.94, 4.11, 15.63], [11.21, 5.03, 16.94], [8.97, 3.2, 18.23], [11.2, 4.11, 19.53], [8.96, 5.03, 20.82], [11.2, 3.19, 22.11], [8.96, 4.12, 23.42], [8.96, 6.87, 2.64], [11.2, 5.94, 3.94], [8.96, 7.78, 5.23], [11.2, 6.86, 6.53], [8.97, 5.95, 7.83], [11.2, 7.77, 9.12], [8.9, 6.85, 10.46], [11.2, 5.96, 11.65], [9.01, 7.72, 13.05], [11.2, 5.93, 14.41], [8.94, 6.82, 15.63], [11.21, 7.77, 16.94], [8.96, 5.95, 18.22], [11.2, 6.86, 19.52], [8.96, 7.77, 20.82], [11.2, 5.94, 22.11], [8.96, 6.87, 23.41], [2.24, 0.42, 11.66]]}, "run_times": ["search for forms and paths on the learned potential PET-MAD, 13 runs (119 to 129 atoms): 1 to 3,265 s each on 8 vCPUs (AMD EPYC 9755).", "search for forms and paths on the learned potential PET-MAD, 2 runs (119 to 121 atoms): 697 to 6,907 s each on 16 vCPUs (AMD EPYC 9755, Intel Xeon 6975P-C).", "force constants on the learned potential PET-MAD, from which DFT's optimiser starts, 8 runs (119 to 120 atoms): 37 to 175 s each on 8 vCPUs (AMD EPYC 9755).", "r²SCAN relaxations of forms, paths and saddles in the DFT code, 9 runs (119 to 120 atoms): 15 to 73 s each on one H100.", "r²SCAN single point, with a search for lower electronic states, in the DFT code, 18 runs (119 to 128 atoms): 27 to 53 s each on one H100.", "PBEsol stresses of the perfect crystal, for its lattice, in the DFT code (1 atoms): 4 s on 16 vCPUs (AMD EPYC).", "PBEsol single point, with a search for lower electronic states, in the DFT code, 8 runs (119 to 128 atoms): 17 to 22 s each on one H100.", "RPBE stresses of the perfect crystal, for its lattice, in the DFT code (1 atoms): 5 s on 16 vCPUs (AMD EPYC).", "RPBE single point, with a search for lower electronic states, in the DFT code, 8 runs (119 to 128 atoms): 16 to 24 s each on one H100.", "r²SCAN single point, with a search for lower electronic states, in the DFT code, 2 runs (120 to 128 atoms): 241 to 387 s each on 16 vCPUs (AMD EPYC).", "PBEsol single point, with a search for lower electronic states, in the DFT code, 2 runs (120 to 128 atoms): 88 to 232 s each on 16 vCPUs (AMD EPYC).", "RPBE single point, with a search for lower electronic states, in the DFT code, 2 runs (120 to 128 atoms): 81 to 228 s each on 16 vCPUs (AMD EPYC).", "r²SCAN relaxations of forms, paths and saddles in the DFT code, 5 runs (127 to 128 atoms): 307 to 524 s each on 8 vCPUs (AMD EPYC 9755)."]}